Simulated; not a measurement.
{"formula": "Ca2Pt2Zn3", "space_group": "C2/m", "property": "Bader charges", "method": {"name": "r²SCAN, with Bader's analysis of the density", "program": "our DFT code", "known_error": "In our tests on over 100 crystals, our DFT code's and VASP's mean charges of an element differed by 0.01 e in the median, and by about 0.3 e at most, in perchlorates, where our DFT code's match a calculation with all the electrons."}, "notes": ["Sites are numbered by element in the order of the structure's list, and are given only where an element's atoms differ by 0.05 e or more.", "A Bader charge is not an oxidation state: in a salt it's usually smaller, and in an alloy it also counts how the atoms share the space.", "Our own script averages the atoms' charges, and gives any maximum of the density on a bond between two like atoms of a non-metal or metalloid to those atoms.", "Electrons between the atoms, as in an electride, count as an atom's unless the density has a maximum there.", "The values leave out spin–orbit coupling."], "structure": {"cell": {"a": 10.286, "b": 4.135, "c": 7.104, "beta": 114.89}, "sites": [["Ca", "4i", 0.3573, 0, 0.2285], ["Pt", "4i", 0.366, 0, 0.7966], ["Zn", "2a", 0, 0, 0], ["Zn", "4i", 0.1475, 0, 0.4383]], "relaxed_in": "r²SCAN", "starting_structure": "a calculated one from the Alexandria database"}, "values": {"mean_charges_e": {"Ca": 1.39, "Pt": -1.47, "Zn": 0.06}, "charges_of_unlike_sites_e": {"Zn1": 0.19, "Zn2": -0.01}, "mean_basin_volumes_Å3": {"Ca": 14.1, "Pt": 27.5, "Zn": 17.9}}, "ground_state": {"method": "r²SCAN", "program": "our DFT code", "energy_above_hull_meV_per_atom": 28, "magnetic_order": "none"}, "run_times": {"this_property": ["Our DFT code, r²SCAN single point with Bader charges (7 atoms, 672 k-points): 11 s on 16 vCPUs (AMD EPYC)."]}}